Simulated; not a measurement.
{"formula": "KFeS2", "space_group": "C2/c", "property": "orbital make-up of the electronic states", "method": {"name": "r²SCAN, with Löwdin's projections of the states", "program": "our DFT code", "known_error": "In our tests on 61 crystals, our DFT code and VASP agreed within 0.05 eV on a centre and 1 point on a share nine times in ten, but another choice of orbitals often changes a share by 10 to 60% of itself, and typically moves a centre by 0.1 eV, or by 0.3 for an early metal's d and 0.7 for a metal's p."}, "notes": ["Our DFT code projects the states on free atoms' orbitals, made orthogonal by Löwdin's method, and our own script averages over energy, so counts and shares are approximate.", "A shell's centre is the mean energy of the middle 80% of its filled states, over all its element's atoms, and its marks are the means around their 10% and 90% points. Its count includes its share of the bonds, so a formally empty shell has one too.", "Energies are from the valence-band top, and states are counted down to −12 eV, or −17 for K 3p and S 3p. A shell may have gaps between its marks, so its centre is a mean and needn't be a level. Weight in a distant band can pull a mark far out, and the centre too.", "The shares of the highest filled and the lowest empty state are means over any states that are degenerate with them. Those within 0.3 eV can differ, since a flatter band nearby can outweigh that state.", "The rest of the states lies in shells that aren't named, such as most elements' outer s, or in no orbital, as between the atoms. Most metals' empty p shells aren't projected on, so their neighbours' counts and shares take in part of that weight.", "The remaining notes are on the crystal's structure and ground state.", "r²SCAN can choose the wrong magnetic order, or give one to a crystal that really has none."], "caution": "The crystal's structure or ground state is in some doubt; see the notes after the results.", "values": {"filled_shells": {"K 3p": {"electrons_per_atom": 6.0, "centre_eV": -13.64, "lower_mark_eV": -13.8, "upper_mark_eV": -13.4}, "Fe 3d": {"electrons_per_atom": 6.3, "centre_eV": -3.65, "lower_mark_eV": -4.9, "upper_mark_eV": -1.2}, "S 3p": {"electrons_per_atom": 4.9, "centre_eV": -2.55, "lower_mark_eV": -4.6, "upper_mark_eV": -0.6}}, "shares_within_0.3_eV_of_the_valence_band_top_percent": {"S 3p": 79, "Fe 3d": 18, "the rest": 3}, "shares_within_0.3_eV_of_the_conduction_band_bottom_percent": {"Fe 3d": 78, "S 3p": 17, "the rest": 5}, "shares_of_the_highest_filled_state_percent": {"S 3p": 81, "Fe 3d": 17, "the rest": 2}, "shares_of_the_lowest_empty_state_percent": {"Fe 3d": 86, "S 3p": 9, "the rest": 5}}, "structure": {"cell": {"a": 7.086, "b": 11.338, "c": 5.42, "beta": 113.23}, "sites": [["K", "4e", 0, 0.1423, 0.25], ["Fe", "4e", 0, 0.5036, 0.25], ["S", "8f", 0.1949, 0.3911, 0.1067]], "relaxed_in": "r²SCAN", "starting_structure": "a measured one from the Crystallography Open Database"}, "ground_state": {"method": "r²SCAN", "program": "our DFT code", "energy_above_hull_meV_per_atom": 0, "magnetic_order": "antiferromagnetic"}, "notes_on_the_results": {"notes": ["The highest energy at which K 3p holds most of the states is −13.55 eV, and the next band begins 0.20 eV above that.", "The remaining notes are on the crystal's structure and ground state.", "Without a U, the gap in r²SCAN of a compound with moments on an open d shell can be several times too narrow."]}, "run_times": {"this_property": ["Our DFT code, r²SCAN single point with density of states (8 atoms, 5×5×5 k-mesh, 1,100-point k-mesh for the density of states, spin-polarised): 58 s on 16 vCPUs (AMD EPYC)."]}}